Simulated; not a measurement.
{"formula": "MgNi2Bi4", "space_group": "Cmcm", "property": "surface energy and work function", "of": {"face": "(0 2 3)", "termination": "Bi, with Mg (out of MgBi) at 0.41 Å, Bi (out of NiBi) at 1.56 Å, Ni (out of NiBi) at 1.78 Å, Bi at 2.43 Å, Ni at 2.60 Å, Bi (out of MgBi) at 2.79 Å and Bi at 3.56 Å beneath it as cut"}, "method": {"name": "r²SCAN+rVV10 on a slab", "program": "dft"}, "notes": ["The cut isn't flat, but goes round some atoms.", "The cut breaks 8.5 Mg–Bi (3.20 Å) and 2.1 Mg–Ni (2.55 Å) bonds per nm², for the two new faces together.", "The slab is bare and stoichiometric. A learned potential (PET-OMat) chose its cut and starting positions, from which r²SCAN+rVV10 relaxed it.", "The values leave out spin–orbit coupling."], "caution": "Some of these results are doubtful; see the notes after them.", "structure": {"cell": {"a": 3.997, "b": 13.25, "c": 12.659}, "sites": [["Mg", "4c", 0, 0.2032, 0.25], ["Ni", "4c", 0, 0.0106, 0.25], ["Ni", "4c", 0, 0.3957, 0.25], ["Bi", "8f", 0, 0.1581, 0.6191], ["Bi", "8f", 0, 0.4358, 0.6173]], "relaxed_in": "r²SCAN+rVV10", "starting_structure": "a calculated one from the Open Quantum Materials Database", "slab": {"atoms": 42, "thickness_A": 10.7, "surface_cell": {"a": 4.0, "b": 23.65, "gamma": 85.2}}}, "values": {"surface_energy_J_per_m2": null, "work_function_eV": null}, "ground_state": {"method": "r²SCAN+rVV10", "program": "dft", "energy_above_hull_meV_per_atom": 0, "magnetic_order": "none"}, "notes_on_the_results": {"notes": ["More than 3.5 Å below the face, neighbouring atoms move 0.7 Å against each other as the slab relaxes, so it may no longer be a piece of this crystal. So its figures are unreliable, and none is given as a value."], "on_the_method": {"known_error": "None applies, since it gives no value."}}, "run_times": {"this_property": ["The learned potential PET-OMat, first guess at the structure, which DFT may not use (14 atoms): 9 s on 4 vCPUs (Intel Xeon).", "The learned potential PET-OMat, screening and relaxations of candidate slabs, 4 runs: from 72 s (at most 112 atoms, 1 face) to 3.5 min (at most 132 atoms, 1 face) on 16 vCPUs (Intel Xeon), summing to 9.3 min.", "r²SCAN+rVV10 relaxation in a fixed cell, 4 runs (cell with vacuum): from 38 s (14 atoms, 60 k-points, 6 steps) to 5.2 min (42 atoms, 20 k-points, 13 steps) on 16 vCPUs, summing to 10 min.", "r²SCAN+rVV10 single point, 7 runs: from 36 s (14 atoms, 112 k-points, cell with vacuum) to 3.4 min (42 atoms, 42 k-points, cell with vacuum) on 16 vCPUs (Intel Xeon), summing to 13 min.", "Together these used 8.8 vCPU-hours.", "These runs were for 4 cuts of its faces together."]}}